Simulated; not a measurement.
{"formula": "KThPt2Sb2", "space_group": "P-3m1", "property": "orbital make-up of the electronic states", "method": {"name": "r²SCAN+rVV10, with Löwdin's projections of the states", "program": "our DFT code", "known_error": "In our tests on 61 crystals, our DFT code and VASP agreed within 0.05 eV on a centre and 1 point on a share nine times in ten, but another choice of orbitals often changes a share by 10 to 60% of itself, and typically moves a centre by 0.1 eV, or by 0.3 for an early metal's d and 0.7 for a metal's p."}, "notes": ["Our DFT code projects the states on free atoms' orbitals, made orthogonal by Löwdin's method, and our own script averages over energy, so counts and shares are approximate.", "A shell's centre is the mean energy of the middle 80% of its filled states, over all its element's atoms, and its marks are the means around their 10% and 90% points. Its count includes its share of the bonds, so a formally empty shell has one too.", "Energies are from the Fermi level, and states are counted down to −12 eV, or −17 for K 3p, Th 6d, Sb 5s and Sb 5p. A shell may have gaps between its marks, so its centre is a mean and needn't be a level. Weight in a distant band can pull a mark far out, and the centre too.", "Densities of states are of both spins, and are converged to about 5%, except beside narrow peaks and in dips. Those at the Fermi level are averaged over about 0.1 eV, so beside a steep edge they take in its tail.", "The empty d shell of K isn't projected on, though those of Ca, Sr and Ba are. So the other atoms' figures take in part of that weight, and can read up to about a fifth higher than they would beside one of those three.", "The rest of the states lies in shells that aren't named, such as most elements' outer s, or in no orbital, as between the atoms. Most metals' empty p shells aren't projected on, so their neighbours' counts and shares take in part of that weight.", "The d shell of Th is wide enough to take in part of the neighbours' states, so its weight in the filled states and at the Fermi level can be too high.", "The f shell of Th is empty in the free atom, so its count is mixed in from other states, and its weight in the filled states and at the Fermi level depends much on the projection."], "values": {"filled_shells": {"K 3p": {"electrons_per_atom": 6.0, "centre_eV": -14.52, "lower_mark_eV": -14.6, "upper_mark_eV": -14.5}, "Th 6d": {"electrons_per_atom": 2.5, "centre_eV": -2.98, "lower_mark_eV": null, "upper_mark_eV": -0.6}, "Th 5f": {"electrons_per_atom": 0.6, "centre_eV": -1.92, "lower_mark_eV": -4.3, "upper_mark_eV": -0.3}, "Pt 5d": {"electrons_per_atom": 9.0, "centre_eV": -3.38, "lower_mark_eV": -4.7, "upper_mark_eV": -1.8}, "Sb 5s": {"electrons_per_atom": 1.6, "centre_eV": -9.34, "lower_mark_eV": -10.2, "upper_mark_eV": -3.9}, "Sb 5p": {"electrons_per_atom": 3.7, "centre_eV": -2.62, "lower_mark_eV": -5.2, "upper_mark_eV": -0.4}}, "states_at_the_fermi_level_per_eV_per_atom": 0.29, "mean_states_per_eV_per_atom_in_ranges_from_the_fermi_level": {"−1.5 to 0 eV": 0.65, "−0.3 to 0 eV": 0.4, "0 to 0.3 eV": 0.26, "0 to 1.5 eV": 0.35}, "shares_at_the_fermi_level_percent": {"Sb 5p": 43, "Pt 5d": 21, "Th 6d": 18, "Th 5f": 9, "Sb 5s": 1, "the rest": 8}, "states_at_the_fermi_level_per_eV_per_atom_of_its_element": {"Th 6d": 0.32, "Th 5f": 0.15, "Pt 5d": 0.18, "Sb 5s": 0.01, "Sb 5p": 0.37}}, "structure": {"cell": {"a": 4.432, "c": 9.661}, "sites": [["K", "1a", 0, 0, 0], ["Th", "1b", 0, 0, 0.5], ["Pt", "2d", "1/3", "2/3", 0.3205], ["Sb", "2d", "1/3", "2/3", 0.7452]], "relaxed_in": "r²SCAN+rVV10", "starting_structure": "a calculated one from the Alexandria database"}, "ground_state": {"method": "r²SCAN+rVV10", "program": "our DFT code", "energy_above_hull_meV_per_atom": 5, "magnetic_order": "none"}, "notes_on_the_results": {"notes": ["Part of Th 6d lies far down, among the s bands, which pull its lower mark down to −7.0 eV, so that isn't given as a value.", "Within 1.5 eV of the Fermi level the density of states, per eV and atom and averaged over about 0.1 eV, is highest (1.26) at −0.50 eV. It stays above half of that from −0.83 to −0.28 eV. Within 1.5 eV of the Fermi level it is lowest (0.25) at +0.15 eV.", "These states are calculated without spin–orbit coupling, which would split Pt 5d, Sb 5p, Th 5f and Th 6d."]}, "run_times": {"this_property": ["Our DFT code, r²SCAN+rVV10 single point with density of states (6 atoms, 324 k-points, 2,023-point k-mesh for the density of states): 21 s on 16 vCPUs (Intel Xeon)."]}}